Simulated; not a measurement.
{"formula": "ScN", "space_group": "Fm-3m", "property": "relaxed structure and ground state", "method": {"name": "vdW-DF3-opt2", "program": "VASP 6.6.1", "in_general": "The crystal is relaxed with density functional theory in VASP, a plane-wave PAW code, using vdW-DF3-opt2, a nonlocal van der Waals functional, with spin. DFT starts from a learned potential's guess (PET-MAD or PET-OMat) where that lies near the starting structure, and from the starting structure too where the guess goes far. A few collinear magnetic orders are tried wherever a moment survives, and the relaxation keeps the starting symmetry unless such an order lowers it. All this is at 0 K, for perfectly ordered crystals, without zero-point energy, spin–orbit coupling or a Hubbard U. VASP gives the energies, forces and stresses, and our own optimiser moves the atoms and the cell, with the stress corrected for the finite cutoff."}, "values": {"volume_Å3_per_atom": 11.26, "density_g_per_cm3": 4.35, "formation_energy_eV_per_atom": -2.164, "band_gap_eV": 0.0, "magnetic_order": "none"}, "structure": {"cell": {"a": 4.482}, "sites": [["Sc", "4a", 0, 0, 0], ["N", "4b", 0.5, 0.5, 0.5]], "relaxed_in": "vdW-DF3-opt2", "starting_structure": "a measured one from the Crystallography Open Database", "before_relaxation": {"space_group": "Fm-3m", "cell": {"a": 4.5}, "sites": [["Sc", "4a", 0, 0, 0], ["N", "4b", 0.5, 0.5, 0.5]]}}, "measured": ["Measured at an unlisted temperature: a = 4.500 Å (Schuster and Bauer, Journal of the Less-Common Metals 109, 345, 1985; COD 1539297). The relaxed volume is 1.2% smaller."], "notes_on_the_results": {"notes": ["Relaxed ScN: space group Fm-3m, 2 atoms in the primitive cell, 11.26 Å³ per atom, 4.35 g/cm³", "Neighbours: Sc has 6 N at 2.24 Å and 12 Sc at 3.17 Å [ScN₆ octahedron]. N has 6 Sc at 2.24 Å.", "Formation energy: −2.164 eV per atom, from hcp Sc (space group P6_3/mmc) and N₂ molecules.", "Magnetism: no moments. No lower state came from starting with parallel spins.", "Band gap (vdW-DF3-opt2): none, as the valence and conduction bands overlap, by at least 0.07 eV. The density of states at the Fermi level, averaged over about 0.1 eV, is under 0.02 per eV per atom."]}, "run_times": {"this_calculation": ["VASP, vdW-DF3-opt2 single point, 3 runs (2 atoms, light settings): from 12 s (12×12×12 k-mesh) to 44 s (6×6×6 k-mesh, spin-polarised) on 16 vCPUs (AMD EPYC), summing to 72 s.", "The learned potential PET-OMat, finite-difference Hessian to precondition DFT's relaxation, 2 runs (2 atoms): 7 to 8 s each on 4 vCPUs (Intel Xeon).", "VASP, vdW-DF3-opt2 relaxation, 2 runs (2 atoms, 3 steps): 40 s (17×17×17 k-mesh) and 57 s (2,000 k-points) on 16 vCPUs (AMD EPYC).", "VASP, vdW-DF3-opt2 single point with band energies (2 atoms, 12×12×12 k-mesh, bands at 693 k-points): 49 s on 16 vCPUs (AMD EPYC).", "Together these used 59 vCPU-minutes."]}}